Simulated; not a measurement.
{"formula": "TlTiVF6", "space_group": "C2/c", "property": "band gap", "method": {"name": "HSE06, without phonons or spin–orbit coupling, but for the values that name the coupling", "program": "dft", "known_error": "In our tests on 44 magnetic insulators of 3d metals, HSE06 missed the measured gap, mostly an edge of absorption, by 0.7 eV on average, and was usually too wide."}, "notes": ["Whether the gap is direct is judged in the zone of the magnetic cell, which is twice as large as the crystal's primitive cell and folds its bands.", "Excitations within a partly filled d shell can absorb light far below this gap.", "That is with the moments along c, and is only an estimate, since a magnet's band edges may be other states in the two methods.", "The remaining notes are on the crystal's structure and ground state.", "The crystal's structure is within 0.1 Å of space group P-31c.", "r²SCAN+U can choose the wrong magnetic order, or give one to a crystal that really has none.", "With a U, an order of the d orbitals can distort a crystal far more than it really does."], "values": {"band_gap_eV": 2.81, "gap_type": "direct", "least_direct_gap_eV": 2.81, "band_gap_with_spin_orbit_eV": 2.79, "sizes_of_the_largest_moments_within_atomic_spheres_μB": {"V": 2.28, "Ti": 0.73}}, "structure": {"cell": {"a": 5.488, "b": 9.577, "c": 11.827, "beta": 90.19}, "sites": [["Tl", "4a", 0, 0, 0], ["Ti", "4e", 0, 0.3348, 0.25], ["V", "4e", 0, 0.6681, 0.25], ["F", "8f", 0.126, 0.4939, 0.1605], ["F", "8f", 0.1722, 0.1908, 0.1607], ["F", "8f", 0.1934, 0.184, 0.6579]], "relaxed_in": "r²SCAN+U (U = 1.4 eV on Ti and 1 eV on V)", "starting_structure": "a calculated one from the Alexandria database"}, "ground_state": {"method": "r²SCAN+U", "program": "dft", "energy_above_hull_meV_per_atom": 55, "band_gap_eV": 1.56, "band_gap_with_spin_orbit_eV": 1.53, "magnetic_order": "antiferromagnetic"}, "notes_on_the_results": {"notes": ["The gap with spin–orbit coupling is HSE06's, less the 0.02 eV that the coupling takes from the gap in r²SCAN+U on this structure.", "The remaining notes are on the crystal's structure and ground state.", "The crystal's relaxation began in space group P-31c with 18 atoms in the primitive cell, and didn't keep that symmetry."]}, "run_times": {"this_property": ["HSE06 single point with band energies (36 atoms, 16 k-points, bands at 2 k-points, spin-polarised): 19 min on 32 vCPUs (AMD EPYC)."]}}